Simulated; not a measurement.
{"formula": "Ca2Au2Sb", "space_group": "Immm", "property": "orbital make-up of the electronic states", "method": {"name": "r²SCAN+rVV10, with Löwdin's projections of the states", "program": "our DFT code", "known_error": "In our tests on 61 crystals, our DFT code and VASP agreed within 0.05 eV on a centre and 1 point on a share nine times in ten, but another choice of orbitals often changes a share by 10 to 60% of itself, and typically moves a centre by 0.1 eV, or by 0.3 for an early metal's d and 0.7 for a metal's p."}, "notes": ["Our DFT code projects the states on free atoms' orbitals, made orthogonal by Löwdin's method, and our own script averages over energy, so counts and shares are approximate.", "A shell's centre is the mean energy of the middle 80% of its filled states, over all its element's atoms, and its marks are the means around their 10% and 90% points. Its count includes its share of the bonds, so a formally empty shell has one too.", "Energies are from the Fermi level, and states are counted down to −12 eV, or −17 for Sb 5s and Sb 5p. A shell may have gaps between its marks, so its centre is a mean and needn't be a level. Weight in a distant band can pull a mark far out, and the centre too.", "Densities of states are of both spins, and are converged to about 5%, except beside narrow peaks and in dips. Those at the Fermi level are averaged over about 0.1 eV, so beside a steep edge they take in its tail.", "The empty d shell of Ca is projected on for the shares, and not for the counts.", "The d shell of Ca is wide enough to take in part of the neighbours' states, so its weight at the Fermi level can be too high.", "These states are calculated without spin–orbit coupling, which would split Au 5d and Sb 5p."], "caution": "Some of these results are doubtful; see the notes after them.", "structure": {"cell": {"a": 4.387, "b": 6.654, "c": 8.323}, "sites": [["Ca", "4i", 0, 0, 0.2896], ["Au", "4g", 0, 0.2948, 0], ["Sb", "2b", 0, 0.5, 0.5]], "relaxed_in": "r²SCAN+rVV10", "starting_structure": "a calculated one from the Alexandria database"}, "values": {"filled_shells": {"Au 5d": {"electrons_per_atom": 9.8, "centre_eV": -5.18, "lower_mark_eV": -6.0, "upper_mark_eV": -4.1}, "Sb 5s": {"electrons_per_atom": 1.8, "centre_eV": -9.78, "lower_mark_eV": -10.7, "upper_mark_eV": -4.1}, "Sb 5p": {"electrons_per_atom": 4.4, "centre_eV": -3.16, "lower_mark_eV": -6.1, "upper_mark_eV": -1.2}}, "states_at_the_fermi_level_per_eV_per_atom": 0.41, "mean_states_per_eV_per_atom_in_ranges_from_the_fermi_level": {"−1.5 to 0 eV": 0.23, "−0.3 to 0 eV": 0.3, "0 to 0.3 eV": 0.6, "0 to 1.5 eV": 0.64}, "shares_at_the_fermi_level_percent": {"Ca 3d": 37, "Sb 5p": 12, "Au 5d": 5, "Sb 5s": 3, "the rest": 44}, "states_at_the_fermi_level_per_eV_per_atom_of_its_element": {"Ca 3d": 0.38, "Au 5d": 0.046, "Sb 5s": 0.057, "Sb 5p": 0.25}}, "ground_state": {"method": "r²SCAN+rVV10", "program": "our DFT code", "energy_above_hull_meV_per_atom": 87, "magnetic_order": "none"}, "notes_on_the_results": {"notes": ["Within 1.5 eV of the Fermi level the density of states, per eV and atom and averaged over about 0.1 eV, is highest (0.73) at +0.35 eV. Within 1.5 eV of the Fermi level it is lowest (0.15) at −0.60 eV.", "The rest of the states lies in shells that aren't named, such as most elements' outer s, or in no orbital, as between the atoms. At the Fermi level it is so large that the named shells are a poor description. Most metals' empty p shells aren't projected on, so their neighbours' counts and shares take in part of that weight."]}, "run_times": {"this_property": ["Our DFT code, r²SCAN+rVV10 single point with density of states, 2 runs (5 atoms, 10×10×10 k-mesh, 18×18×18 k-mesh for the density of states): 55 to 84 s each on 16 vCPUs (Intel Xeon).", "Of these, the runs added for the analysis of the shells (methods run: r²SCAN+rVV10) used 15 vCPU-minutes.", "Of these, the runs added for the analysis of the Fermi level (methods run: r²SCAN+rVV10) used 22 vCPU-minutes.", "A calculation may also rest on runs that weren't added for it."]}}